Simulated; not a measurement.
{"material": "amorphous Ti₀.₇Sc₀.₃O₁.₈₅ on GaN", "family": "amorphous insulators on GaN and silicon carbide", "design": {"channel": "GaN", "host": "Ti", "guest": "Sc", "share": 0.3, "nitrogen": 0}, "what": "one periodic stack of amorphous Ti₀.₇Sc₀.₃O₁.₈₅ and GaN(0001), with two interfaces", "formula": "Ga120Sc12Ti28H18N120O83", "method": "Quenched from the melt with the learned potential PET-MAD, and partly relaxed in r²SCAN with the channel's inner planes held. The barriers use this stack's line-up, HSE06 edges for the channel, and dielectric-dependent PBE0 edges for the vibrating glass. The channel is two mirrored halves, whose backs are capped with hydrogen and face each other across a gap.", "check_against_measurements": {"summary": "Barriers for holes were compared with 18 photoemission values from three groups, mostly of simple oxides on GaN. A change of insulator within one group's values was 0.63 eV off, against 1.03 eV for predicting no change, but among the metal oxides alone it was hardly better than predicting no change. Barriers for electrons failed the same check (1.6 eV off, no better than no change), and oxynitrides, the interface's own dipole and the other properties are unchecked.", "properties": {"barrier for holes": {"bar": "missed, with an error in a change of 0.63 eV, where 0.5 was allowed and predicting no change gives 1.03", "least_change_taken_as_resolved": "0.65 eV"}}, "failed": {"barrier for electrons": "an error in a change of 1.63 eV, against a bar of 0.50 and 1.60 for predicting no change"}}, "known_limit": "Against 12 measured cases on GaN and SiC, ten of this method's conduction edges were within about 0.8 eV, as often high as low. MgO's was about 3 eV too low, and that of an oxide of Al and Ti 1.5 eV too high. So a change in the barrier for electrons between insulators was no better than predicting none.", "caveats": ["By our own rule, a cell is partly crystallised if its cations' strongest Bragg peak is over half a perfect crystal's. Glassy ones have 0.15 to 0.4 of it, and some lie between.", "The hybrid's gaps of these glasses can miss those of real films by about 2 eV either way. Silica's is 9.9 eV against a measured 8.9 (Afanas'ev and Stesmans, 2000), and MgO's barriers on GaN are 2.3 eV for holes and 0.1 for electrons, against a measured 1.2 and 2.8 (Supardan and colleagues, 2019)."], "against_photoemission": "This very pair wasn't compared. In the check's TiO₂ on GaN, the insulator's conduction edge over the channel's valence edge is 0.53 eV above one group's measured value, and the barrier for holes is 0.34 eV above one group's measured value. This design may miss by another amount.", "quench_ps": 14.1, "partly_crystallised": false, "strongest_bragg_peak_of_the_cations": 0.248, "barriers_ev": {"electrons": 0.807, "holes": 0.919}, "r2scan_gap_at_one_k_point_ev": 2.357, "largest_force_left_ev_angstrom": 0.076, "structure_from_learned_potential": {"lattice_angstrom": [[9.567, 5.524, 0.0], [-9.567, 5.524, 0.0], [0.0, 0.0, 46.043]], "sites_fractional": [["Ga", 0.9951, 0.5047, 0.6107], ["Ga", 0.1643, 0.8345, 0.6077], ["Ga", 0.9955, 0.0016, 0.6084], ["Ga", 0.1604, 0.3357, 0.609], ["Ga", 0.3333, 0.6678, 0.6072], ["Ga", 0.3283, 0.1672, 0.6085], ["Ga", 0.4942, 0.5013, 0.6092], ["Ga", 0.6652, 0.8366, 0.6095], ["Ga", 0.4961, 0.9987, 0.6084], ["Ga", 0.6629, 0.3375, 0.6089], ["Ga", 0.8316, 0.6737, 0.6101], ["Ga", 0.8309, 0.1705, 0.6094], ["N", 0.1645, 0.6663, 0.5953], ["N", 0.3309, 0.0023, 0.5953], ["N", 0.1622, 0.1688, 0.5956], ["N", 0.3286, 0.4976, 0.5945], ["N", 0.5006, 0.835, 0.594], ["N", 0.495, 0.3344, 0.5952], ["N", 0.6627, 0.6677, 0.5964], ["N", 0.8296, 0.0029, 0.5952], ["N", 0.6625, 0.1692, 0.5961], ["N", 0.8295, 0.5054, 0.5958], ["N", 0.9972, 0.8365, 0.5946], ["N", 0.9962, 0.3395, 0.5954], ["Ga", 0.166, 0.6658, 0.553], ["Ga", 0.3332, 0.0003, 0.5528], ["Ga", 0.1661, 0.1671, 0.553], ["Ga", 0.3328, 0.4992, 0.5526], ["Ga", 0.5006, 0.8335, 0.5524], ["Ga", 0.4995, 0.3336, 0.553], ["Ga", 0.6663, 0.6668, 0.5534], ["Ga", 0.8326, 0.0003, 0.553], ["Ga", 0.6664, 0.167, 0.5533], ["Ga", 0.8333, 0.501, 0.5533], ["Ga", 0.9993, 0.8335, 0.5527], ["Ga", 0.9997, 0.3346, 0.5532], ["N", 0.0, 0.5, 0.5391], ["N", 0.1667, 0.8333, 0.5391], ["N", 0.0, 0.0, 0.5391], ["N", 0.1667, 0.3333, 0.5391], ["N", 0.3333, 0.6667, 0.5391], ["N", 0.3333, 0.1667, 0.5391], ["N", 0.5, 0.5, 0.5391], ["N", 0.6667, 0.8333, 0.5391], ["N", 0.5, 0.0, 0.5391], ["N", 0.6667, 0.3333, 0.5391], ["N", 0.8333, 0.6667, 0.5391], ["N", 0.8333, 0.1667, 0.5391], ["Ga", 0.0, 0.5, 0.4966], ["Ga", 0.1667, 0.8333, 0.4966], ["Ga", 0.0, 0.0, 0.4966], ["Ga", 0.1667, 0.3333, 0.4966], ["Ga", 0.3333, 0.6667, 0.4966], ["Ga", 0.3333, 0.1667, 0.4966], ["Ga", 0.5, 0.5, 0.4966], ["Ga", 0.6667, 0.8333, 0.4966], ["Ga", 0.5, 0.0, 0.4966], ["Ga", 0.6667, 0.3333, 0.4966], ["Ga", 0.8333, 0.6667, 0.4966], ["Ga", 0.8333, 0.1667, 0.4966], ["N", 0.1667, 0.6667, 0.4827], ["N", 0.3333, 1.0, 0.4827], ["N", 0.1667, 0.1667, 0.4827], ["N", 0.3333, 0.5, 0.4827], ["N", 0.5, 0.8333, 0.4827], ["N", 0.5, 0.3333, 0.4827], ["N", 0.6667, 0.6667, 0.4827], ["N", 0.8333, 1.0, 0.4827], ["N", 0.6667, 0.1667, 0.4827], ["N", 0.8333, 0.5, 0.4827], ["N", 0.0, 0.8333, 0.4827], ["N", 1.0, 0.3333, 0.4827], ["Ga", 0.1667, 0.6667, 0.4402], ["Ga", 0.3333, 1.0, 0.4402], ["Ga", 0.1667, 0.1667, 0.4402], ["Ga", 0.3333, 0.5, 0.4402], ["Ga", 0.5, 0.8333, 0.4402], ["Ga", 0.5, 0.3333, 0.4402], ["Ga", 0.6667, 0.6667, 0.4402], ["Ga", 0.8333, 1.0, 0.4402], ["Ga", 0.6667, 0.1667, 0.4402], ["Ga", 0.8333, 0.5, 0.4402], ["Ga", 0.0, 0.8333, 0.4402], ["Ga", 1.0, 0.3333, 0.4402], ["N", 0.0, 0.5, 0.4263], ["N", 0.1667, 0.8333, 0.4263], ["N", 0.0, 0.0, 0.4263], ["N", 0.1667, 0.3333, 0.4263], ["N", 0.3333, 0.6667, 0.4263], ["N", 0.3333, 0.1667, 0.4263], ["N", 0.5, 0.5, 0.4263], ["N", 0.6667, 0.8333, 0.4263], ["N", 0.5, 0.0, 0.4263], ["N", 0.6667, 0.3333, 0.4263], ["N", 0.8333, 0.6667, 0.4263], ["N", 0.8333, 0.1667, 0.4263], ["Ga", 0.0, 0.5, 0.3837], ["Ga", 0.1667, 0.8333, 0.3837], ["Ga", 0.0, 0.0, 0.3837], ["Ga", 0.1667, 0.3333, 0.3837], ["Ga", 0.3333, 0.6667, 0.3837], ["Ga", 0.3333, 0.1667, 0.3837], ["Ga", 0.5, 0.5, 0.3837], ["Ga", 0.6667, 0.8333, 0.3837], ["Ga", 0.5, 0.0, 0.3837], ["Ga", 0.6667, 0.3333, 0.3837], ["Ga", 0.8333, 0.6667, 0.3837], ["Ga", 0.8333, 0.1667, 0.3837], ["N", 0.1667, 0.6667, 0.3698], ["N", 0.3333, 1.0, 0.3698], ["N", 0.1667, 0.1667, 0.3698], ["N", 0.3333, 0.5, 0.3698], ["N", 0.5, 0.8333, 0.3698], ["N", 0.5, 0.3333, 0.3698], ["N", 0.6667, 0.6667, 0.3698], ["N", 0.8333, 1.0, 0.3698], ["N", 0.6667, 0.1667, 0.3698], ["N", 0.8333, 0.5, 0.3698], ["N", 0.0, 0.8333, 0.3698], ["N", 1.0, 0.3333, 0.3698], ["H", 0.3333, 1.0, 0.3477], ["H", 0.1667, 0.1667, 0.3477], ["H", 0.3333, 0.5, 0.3477], ["H", 0.5, 0.8333, 0.3477], ["H", 0.6667, 0.6667, 0.3477], ["H", 0.6667, 0.1667, 0.3477], ["H", 0.8333, 0.5, 0.3477], ["H", 0.0, 0.8333, 0.3477], ["H", 1.0, 0.3333, 0.3477], ["Ga", 0.9972, 0.4994, 0.9998], ["Ga", 0.1596, 0.8315, 0.9992], ["Ga", 0.9983, 0.9967, 0.9984], ["Ga", 0.1626, 0.3323, 0.9988], ["Ga", 0.3312, 0.6663, 0.0014], ["Ga", 0.331, 0.1681, 0.0023], ["Ga", 0.4989, 0.499, 0.0018], ["Ga", 0.6647, 0.8315, 0.0004], ["Ga", 0.4987, 0.0011, 0.9998], ["Ga", 0.6639, 0.3334, 0.0031], ["Ga", 0.8287, 0.6643, 0.9992], ["Ga", 0.8327, 0.1634, 0.9995], ["N", 0.1636, 0.6671, 0.0139], ["N", 0.3288, 0.9964, 0.0134], ["N", 0.1613, 0.1651, 0.0136], ["N", 0.3294, 0.4982, 0.0137], ["N", 0.499, 0.8345, 0.0138], ["N", 0.497, 0.3331, 0.016], ["N", 0.6661, 0.6675, 0.0148], ["N", 0.8329, 0.9972, 0.0136], ["N", 0.6668, 0.1648, 0.0141], ["N", 0.8325, 0.5011, 0.0142], ["N", 0.9956, 0.831, 0.0137], ["N", 0.9966, 0.3328, 0.0137], ["Ga", 0.1659, 0.6669, 0.0563], ["Ga", 0.3326, 0.9988, 0.0562], ["Ga", 0.1651, 0.1663, 0.0561], ["Ga", 0.3324, 0.4993, 0.0563], ["Ga", 0.5004, 0.8338, 0.0564], ["Ga", 0.4996, 0.3335, 0.0575], ["Ga", 0.6674, 0.6673, 0.0566], ["Ga", 0.8338, 0.9997, 0.056], ["Ga", 0.6672, 0.1659, 0.0565], ["Ga", 0.8341, 0.5011, 0.0565], ["Ga", 0.9994, 0.8332, 0.056], ["Ga", 0.9996, 0.3333, 0.056], ["N", 0.0, 0.5, 0.0703], ["N", 0.1667, 0.8333, 0.0703], ["N", 0.0, 0.0, 0.0703], ["N", 0.1667, 0.3333, 0.0703], ["N", 0.3333, 0.6667, 0.0703], ["N", 0.3333, 0.1667, 0.0703], ["N", 0.5, 0.5, 0.0703], ["N", 0.6667, 0.8333, 0.0703], ["N", 0.5, 0.0, 0.0703], ["N", 0.6667, 0.3333, 0.0703], ["N", 0.8333, 0.6667, 0.0703], ["N", 0.8333, 0.1667, 0.0703], ["Ga", 0.0, 0.5, 0.1128], ["Ga", 0.1667, 0.8333, 0.1128], ["Ga", 0.0, 0.0, 0.1128], ["Ga", 0.1667, 0.3333, 0.1128], ["Ga", 0.3333, 0.6667, 0.1128], ["Ga", 0.3333, 0.1667, 0.1128], ["Ga", 0.5, 0.5, 0.1128], ["Ga", 0.6667, 0.8333, 0.1128], ["Ga", 0.5, 0.0, 0.1128], ["Ga", 0.6667, 0.3333, 0.1128], ["Ga", 0.8333, 0.6667, 0.1128], ["Ga", 0.8333, 0.1667, 0.1128], ["N", 0.1667, 0.6667, 0.1267], ["N", 0.3333, 1.0, 0.1267], ["N", 0.1667, 0.1667, 0.1267], ["N", 0.3333, 0.5, 0.1267], ["N", 0.5, 0.8333, 0.1267], ["N", 0.5, 0.3333, 0.1267], ["N", 0.6667, 0.6667, 0.1267], ["N", 0.8333, 1.0, 0.1267], ["N", 0.6667, 0.1667, 0.1267], ["N", 0.8333, 0.5, 0.1267], ["N", 0.0, 0.8333, 0.1267], ["N", 1.0, 0.3333, 0.1267], ["Ga", 0.1667, 0.6667, 0.1692], ["Ga", 0.3333, 1.0, 0.1692], ["Ga", 0.1667, 0.1667, 0.1692], ["Ga", 0.3333, 0.5, 0.1692], ["Ga", 0.5, 0.8333, 0.1692], ["Ga", 0.5, 0.3333, 0.1692], ["Ga", 0.6667, 0.6667, 0.1692], ["Ga", 0.8333, 1.0, 0.1692], ["Ga", 0.6667, 0.1667, 0.1692], ["Ga", 0.8333, 0.5, 0.1692], ["Ga", 0.0, 0.8333, 0.1692], ["Ga", 1.0, 0.3333, 0.1692], ["N", 0.0, 0.5, 0.1831], ["N", 0.1667, 0.8333, 0.1831], ["N", 0.0, 0.0, 0.1831], ["N", 0.1667, 0.3333, 0.1831], ["N", 0.3333, 0.6667, 0.1831], ["N", 0.3333, 0.1667, 0.1831], ["N", 0.5, 0.5, 0.1831], ["N", 0.6667, 0.8333, 0.1831], ["N", 0.5, 0.0, 0.1831], ["N", 0.6667, 0.3333, 0.1831], ["N", 0.8333, 0.6667, 0.1831], ["N", 0.8333, 0.1667, 0.1831], ["Ga", 0.0, 0.5, 0.2256], ["Ga", 0.1667, 0.8333, 0.2256], ["Ga", 0.0, 0.0, 0.2256], ["Ga", 0.1667, 0.3333, 0.2256], ["Ga", 0.3333, 0.6667, 0.2256], ["Ga", 0.3333, 0.1667, 0.2256], ["Ga", 0.5, 0.5, 0.2256], ["Ga", 0.6667, 0.8333, 0.2256], ["Ga", 0.5, 0.0, 0.2256], ["Ga", 0.6667, 0.3333, 0.2256], ["Ga", 0.8333, 0.6667, 0.2256], ["Ga", 0.8333, 0.1667, 0.2256], ["N", 0.1667, 0.6667, 0.2395], ["N", 0.3333, 1.0, 0.2395], ["N", 0.1667, 0.1667, 0.2395], ["N", 0.3333, 0.5, 0.2395], ["N", 0.5, 0.8333, 0.2395], ["N", 0.5, 0.3333, 0.2395], ["N", 0.6667, 0.6667, 0.2395], ["N", 0.8333, 1.0, 0.2395], ["N", 0.6667, 0.1667, 0.2395], ["N", 0.8333, 0.5, 0.2395], ["N", 0.0, 0.8333, 0.2395], ["N", 1.0, 0.3333, 0.2395], ["H", 0.3333, 1.0, 0.2617], ["H", 0.1667, 0.1667, 0.2617], ["H", 0.3333, 0.5, 0.2617], ["H", 0.5, 0.8333, 0.2617], ["H", 0.6667, 0.6667, 0.2617], ["H", 0.6667, 0.1667, 0.2617], ["H", 0.8333, 0.5, 0.2617], ["H", 0.0, 0.8333, 0.2617], ["H", 1.0, 0.3333, 0.2617], ["Sc", 0.1995, 0.1364, 0.93], ["Sc", 0.1991, 0.5434, 0.8134], ["O", 0.6206, 0.2569, 0.9131], ["O", 0.1246, 0.4519, 0.6996], ["O", 0.943, 0.6506, 0.9082], ["O", 0.9649, 0.5229, 0.6504], ["O", 0.6538, 0.5916, 0.84], ["O", 0.0562, 0.927, 0.815], ["O", 0.0895, 0.9434, 0.9042], ["O", 0.1361, 0.5226, 0.8531], ["Ti", 0.3221, 0.9516, 0.8878], ["Ti", 0.4966, 0.1714, 0.9426], ["O", 0.3497, 0.3285, 0.915], ["O", 0.8732, 0.3288, 0.9155], ["O", 0.0229, 0.8857, 0.6922], ["O", 0.0716, 0.8779, 0.7547], ["O", 0.4915, 0.0589, 0.8022], ["O", 0.6794, 0.9912, 0.9123], ["O", 0.472, 0.4824, 0.6499], ["Ti", 0.2686, 0.7073, 0.723], ["O", 0.8476, 0.7163, 0.6506], ["Sc", 0.1516, 0.1109, 0.6799], ["O", 0.884, 0.2609, 0.8586], ["O", 0.6622, 0.2721, 0.8534], ["O", 0.9845, 0.4534, 0.8014], ["O", 0.8504, 0.1967, 0.6484], ["Ti", 0.8528, 0.8646, 0.673], ["O", 0.3392, 0.3375, 0.6959], ["O", 0.143, 0.3701, 0.9021], ["Ti", 0.9728, 0.8152, 0.9315], ["Ti", 0.0661, 0.6145, 0.8759], ["O", 0.8715, 0.4752, 0.7488], ["O", 0.1364, 0.8117, 0.6466], ["O", 0.9751, 0.125, 0.9156], ["O", 0.6601, 0.8337, 0.9595], ["O", 0.3264, 0.8323, 0.9168], ["Sc", 0.7919, 0.4475, 0.9326], ["O", 0.382, 0.6865, 0.6969], ["O", 0.3677, 0.6639, 0.6458], ["Ti", 0.8258, 0.3539, 0.834], ["O", 0.7971, 0.1851, 0.8042], ["O", 0.992, 0.2943, 0.7525], ["O", 0.1766, 0.7061, 0.8004], ["O", 0.0049, 0.5094, 0.9593], ["Ti", 0.9847, 0.2785, 0.6753], ["O", 0.6658, 0.5293, 0.9112], ["O", 0.3443, 0.1792, 0.9628], ["Ti", 0.7496, 0.3918, 0.6836], ["O", 0.2741, 0.1679, 0.7683], ["O", 0.8584, 0.6223, 0.79], ["O", 0.0623, 0.1126, 0.8585], ["Ti", 0.6391, 0.6417, 0.9368], ["O", 0.6499, 0.3305, 0.9637], ["O", 0.1412, 0.5837, 0.7504], ["O", 0.9749, 0.0714, 0.7801], ["O", 0.1496, 0.345, 0.6495], ["Ti", 0.5067, 0.8341, 0.6667], ["Sc", 0.7054, 0.173, 0.8879], ["Sc", 0.3059, 0.4986, 0.6752], ["O", 0.853, 0.1437, 0.9599], ["O", 0.8876, 0.5274, 0.8551], ["Sc", 0.4159, 0.2606, 0.7361], ["O", 0.8966, 0.8039, 0.8575], ["O", 0.1421, 0.5853, 0.9089], ["O", 0.3488, 0.0864, 0.9154], ["Ti", 0.0024, 0.688, 0.6694], ["O", 0.7665, 0.8625, 0.7074], ["O", 0.3151, 0.8758, 0.7351], ["Ti", 0.4654, 0.4756, 0.8332], ["O", 0.4996, 0.7341, 0.7473], ["O", 0.6972, 0.7623, 0.7882], ["O", 0.3455, 0.4566, 0.863], ["O", 0.1444, 0.3227, 0.9591], ["O", 0.2694, 0.0816, 0.7114], ["O", 0.005, 0.9777, 0.9578], ["Ti", 0.5402, 0.635, 0.7731], ["Sc", 0.4652, 0.15, 0.8374], ["O", 0.675, 0.0396, 0.7553], ["Ti", 0.8166, 0.9869, 0.9335], ["Sc", 0.4938, 0.8365, 0.9335], ["Ti", 0.9941, 0.4211, 0.7296], ["O", 0.1263, 0.7193, 0.702], ["O", 0.6427, 0.3548, 0.6486], ["Ti", 0.021, 0.611, 0.7811], ["O", 0.3231, 0.1754, 0.6495], ["O", 0.2768, 0.0498, 0.8571], ["Sc", 0.0867, 0.3047, 0.8601], ["O", 0.9844, 0.0075, 0.6486], ["O", 0.8561, 0.3173, 0.6998], ["Ti", 0.6356, 0.1492, 0.7801], ["O", 0.5063, 0.0203, 0.959], ["O", 0.5865, 0.2559, 0.7535], ["O", 0.3242, 0.6891, 0.9614], ["O", 0.8352, 0.5629, 0.6944], ["Ti", 0.3371, 0.4678, 0.9032], ["O", 0.4057, 0.5596, 0.8032], ["O", 0.8169, 0.6583, 0.9587], ["Ti", 0.6462, 0.9019, 0.7302], ["Ti", 0.4633, 0.3312, 0.6686], ["Ti", 0.0809, 0.9668, 0.8576], ["Ti", 0.1107, 0.0248, 0.7801], ["Ti", 0.0023, 0.2904, 0.9329], ["O", 0.4373, 0.312, 0.8253], ["Ti", 0.9681, 0.2275, 0.7897], ["O", 0.5644, 0.4859, 0.759], ["O", 0.5712, 0.3274, 0.7003], ["O", 0.4918, 0.0249, 0.8722], ["Ti", 0.1633, 0.8975, 0.7211], ["O", 0.811, 0.8181, 0.9179], ["O", 0.5752, 0.9424, 0.7001], ["Sc", 0.7837, 0.6187, 0.8755], ["O", 0.166, 0.7915, 0.8674], ["O", 0.4793, 0.9551, 0.6472], ["O", 0.0089, 0.155, 0.6946], ["O", 0.7021, 0.3454, 0.8002], ["Sc", 0.837, 0.7574, 0.8151], ["O", 0.1162, 0.3235, 0.8145], ["O", 0.5238, 0.5261, 0.963], ["O", 0.121, 0.8042, 0.9581], ["Ti", 0.1704, 0.6748, 0.9422], ["O", 0.4867, 0.6518, 0.9159], ["O", 0.6737, 0.8432, 0.6508], ["Ti", 0.7099, 0.4422, 0.7684]]}, "structure_after_r2scan": {"lattice_angstrom": [[9.567, 5.524, 0.0], [-9.567, 5.524, 0.0], [0.0, 0.0, 46.043]], "sites_fractional": [["Ga", 0.998, 0.5033, 0.6101], ["Ga", 0.1656, 0.8333, 0.6081], ["Ga", 0.9987, 0.0024, 0.6087], ["Ga", 0.1634, 0.3368, 0.6087], ["Ga", 0.3366, 0.6684, 0.6076], ["Ga", 0.3306, 0.1668, 0.6087], ["Ga", 0.4971, 0.5009, 0.6092], ["Ga", 0.6677, 0.8364, 0.6095], ["Ga", 0.4985, 0.9984, 0.609], ["Ga", 0.6654, 0.3368, 0.6092], ["Ga", 0.8339, 0.6735, 0.6096], ["Ga", 0.8331, 0.17, 0.6094], ["N", 0.1672, 0.666, 0.5953], ["N", 0.3327, 0.0014, 0.5957], ["N", 0.1652, 0.1696, 0.5957], ["N", 0.332, 0.4986, 0.5945], ["N", 0.5032, 0.8356, 0.5941], ["N", 0.4976, 0.3339, 0.5953], ["N", 0.665, 0.6677, 0.5962], ["N", 0.8325, 0.0029, 0.5953], ["N", 0.6648, 0.169, 0.5962], ["N", 0.8317, 0.505, 0.5959], ["N", 0.9997, 0.8369, 0.5946], ["N", 0.9982, 0.3382, 0.595], ["Ga", 0.1665, 0.6659, 0.553], ["Ga", 0.3335, 0.0002, 0.553], ["Ga", 0.1664, 0.1672, 0.5531], ["Ga", 0.3332, 0.4995, 0.5527], ["Ga", 0.5009, 0.8337, 0.5525], ["Ga", 0.4998, 0.3335, 0.5531], ["Ga", 0.6665, 0.6669, 0.5534], ["Ga", 0.833, 0.0004, 0.5531], ["Ga", 0.6665, 0.1669, 0.5534], ["Ga", 0.8333, 0.5009, 0.5533], ["Ga", 0.9997, 0.8337, 0.5527], ["Ga", 0.9998, 0.3343, 0.553], ["N", 0.0, 0.5, 0.5391], ["N", 0.1667, 0.8333, 0.5391], ["N", 0.0, 0.0, 0.5391], ["N", 0.1667, 0.3333, 0.5391], ["N", 0.3333, 0.6667, 0.5391], ["N", 0.3333, 0.1667, 0.5391], ["N", 0.5, 0.5, 0.5391], ["N", 0.6667, 0.8333, 0.5391], ["N", 0.5, 0.0, 0.5391], ["N", 0.6667, 0.3333, 0.5391], ["N", 0.8333, 0.6667, 0.5391], ["N", 0.8333, 0.1667, 0.5391], ["Ga", 0.0, 0.5, 0.4966], ["Ga", 0.1667, 0.8333, 0.4966], ["Ga", 0.0, 0.0, 0.4966], ["Ga", 0.1667, 0.3333, 0.4966], ["Ga", 0.3333, 0.6667, 0.4966], ["Ga", 0.3333, 0.1667, 0.4966], ["Ga", 0.5, 0.5, 0.4966], ["Ga", 0.6667, 0.8333, 0.4966], ["Ga", 0.5, 0.0, 0.4966], ["Ga", 0.6667, 0.3333, 0.4966], ["Ga", 0.8333, 0.6667, 0.4966], ["Ga", 0.8333, 0.1667, 0.4966], ["N", 0.1667, 0.6667, 0.4827], ["N", 0.3333, 1.0, 0.4827], ["N", 0.1667, 0.1667, 0.4827], ["N", 0.3333, 0.5, 0.4827], ["N", 0.5, 0.8333, 0.4827], ["N", 0.5, 0.3333, 0.4827], ["N", 0.6667, 0.6667, 0.4827], ["N", 0.8333, 1.0, 0.4827], ["N", 0.6667, 0.1667, 0.4827], ["N", 0.8333, 0.5, 0.4827], ["N", 0.0, 0.8333, 0.4827], ["N", 1.0, 0.3333, 0.4827], ["Ga", 0.1667, 0.6667, 0.4402], ["Ga", 0.3333, 1.0, 0.4402], ["Ga", 0.1667, 0.1667, 0.4402], ["Ga", 0.3333, 0.5, 0.4402], ["Ga", 0.5, 0.8333, 0.4402], ["Ga", 0.5, 0.3333, 0.4402], ["Ga", 0.6667, 0.6667, 0.4402], ["Ga", 0.8333, 1.0, 0.4402], ["Ga", 0.6667, 0.1667, 0.4402], ["Ga", 0.8333, 0.5, 0.4402], ["Ga", 0.0, 0.8333, 0.4402], ["Ga", 1.0, 0.3333, 0.4402], ["N", 0.0, 0.5, 0.4263], ["N", 0.1667, 0.8333, 0.4263], ["N", 0.0, 0.0, 0.4263], ["N", 0.1667, 0.3333, 0.4263], ["N", 0.3333, 0.6667, 0.4263], ["N", 0.3333, 0.1667, 0.4263], ["N", 0.5, 0.5, 0.4263], ["N", 0.6667, 0.8333, 0.4263], ["N", 0.5, 0.0, 0.4263], ["N", 0.6667, 0.3333, 0.4263], ["N", 0.8333, 0.6667, 0.4263], ["N", 0.8333, 0.1667, 0.4263], ["Ga", 0.0, 0.5, 0.3837], ["Ga", 0.1667, 0.8333, 0.3837], ["Ga", 0.0, 0.0, 0.3837], ["Ga", 0.1667, 0.3333, 0.3837], ["Ga", 0.3333, 0.6667, 0.3837], ["Ga", 0.3333, 0.1667, 0.3837], ["Ga", 0.5, 0.5, 0.3837], ["Ga", 0.6667, 0.8333, 0.3837], ["Ga", 0.5, 0.0, 0.3837], ["Ga", 0.6667, 0.3333, 0.3837], ["Ga", 0.8333, 0.6667, 0.3837], ["Ga", 0.8333, 0.1667, 0.3837], ["N", 0.1667, 0.6667, 0.3698], ["N", 0.3333, 1.0, 0.3698], ["N", 0.1667, 0.1667, 0.3698], ["N", 0.3333, 0.5, 0.3698], ["N", 0.5, 0.8333, 0.3698], ["N", 0.5, 0.3333, 0.3698], ["N", 0.6667, 0.6667, 0.3698], ["N", 0.8333, 1.0, 0.3698], ["N", 0.6667, 0.1667, 0.3698], ["N", 0.8333, 0.5, 0.3698], ["N", 0.0, 0.8333, 0.3698], ["N", 1.0, 0.3333, 0.3698], ["H", 0.3333, 1.0, 0.3477], ["H", 0.1667, 0.1667, 0.3477], ["H", 0.3333, 0.5, 0.3477], ["H", 0.5, 0.8333, 0.3477], ["H", 0.6667, 0.6667, 0.3477], ["H", 0.6667, 0.1667, 0.3477], ["H", 0.8333, 0.5, 0.3477], ["H", 0.0, 0.8333, 0.3477], ["H", 1.0, 0.3333, 0.3477], ["Ga", 0.0005, 0.4992, 0.0001], ["Ga", 0.1639, 0.8309, 0.9994], ["Ga", 0.0026, 0.9959, 0.9985], ["Ga", 0.1667, 0.332, 0.999], ["Ga", 0.3344, 0.6657, 0.0016], ["Ga", 0.3352, 0.1669, 0.002], ["Ga", 0.5028, 0.4989, 0.0018], ["Ga", 0.6688, 0.8307, 0.0005], ["Ga", 0.5026, 0.0, 0.9999], ["Ga", 0.6674, 0.3327, 0.003], ["Ga", 0.8327, 0.6642, 0.9998], ["Ga", 0.8374, 0.1624, 0.9991], ["N", 0.1672, 0.6666, 0.0141], ["N", 0.333, 0.9957, 0.0136], ["N", 0.1657, 0.1647, 0.0134], ["N", 0.3334, 0.498, 0.0137], ["N", 0.5027, 0.8336, 0.0138], ["N", 0.5005, 0.3324, 0.0158], ["N", 0.6694, 0.667, 0.015], ["N", 0.8368, 0.9966, 0.0137], ["N", 0.6709, 0.1641, 0.014], ["N", 0.8355, 0.5003, 0.0144], ["N", 0.9999, 0.8306, 0.0139], ["N", 0.0002, 0.3322, 0.0135], ["Ga", 0.1663, 0.6669, 0.0563], ["Ga", 0.333, 0.9987, 0.0561], ["Ga", 0.1657, 0.1662, 0.056], ["Ga", 0.3329, 0.4992, 0.0563], ["Ga", 0.5008, 0.8338, 0.0563], ["Ga", 0.4999, 0.3334, 0.0573], ["Ga", 0.6677, 0.6672, 0.0567], ["Ga", 0.8342, 0.9997, 0.056], ["Ga", 0.6677, 0.1658, 0.0563], ["Ga", 0.8343, 0.5009, 0.0566], ["Ga", 0.9999, 0.8332, 0.0561], ["Ga", 0.9998, 0.3331, 0.0559], ["N", 0.0, 0.5, 0.0703], ["N", 0.1667, 0.8333, 0.0703], ["N", 0.0, 0.0, 0.0703], ["N", 0.1667, 0.3333, 0.0703], ["N", 0.3333, 0.6667, 0.0703], ["N", 0.3333, 0.1667, 0.0703], ["N", 0.5, 0.5, 0.0703], ["N", 0.6667, 0.8333, 0.0703], ["N", 0.5, 0.0, 0.0703], ["N", 0.6667, 0.3333, 0.0703], ["N", 0.8333, 0.6667, 0.0703], ["N", 0.8333, 0.1667, 0.0703], ["Ga", 0.0, 0.5, 0.1128], ["Ga", 0.1667, 0.8333, 0.1128], ["Ga", 0.0, 0.0, 0.1128], ["Ga", 0.1667, 0.3333, 0.1128], ["Ga", 0.3333, 0.6667, 0.1128], ["Ga", 0.3333, 0.1667, 0.1128], ["Ga", 0.5, 0.5, 0.1128], ["Ga", 0.6667, 0.8333, 0.1128], ["Ga", 0.5, 0.0, 0.1128], ["Ga", 0.6667, 0.3333, 0.1128], ["Ga", 0.8333, 0.6667, 0.1128], ["Ga", 0.8333, 0.1667, 0.1128], ["N", 0.1667, 0.6667, 0.1267], ["N", 0.3333, 1.0, 0.1267], ["N", 0.1667, 0.1667, 0.1267], ["N", 0.3333, 0.5, 0.1267], ["N", 0.5, 0.8333, 0.1267], ["N", 0.5, 0.3333, 0.1267], ["N", 0.6667, 0.6667, 0.1267], ["N", 0.8333, 1.0, 0.1267], ["N", 0.6667, 0.1667, 0.1267], ["N", 0.8333, 0.5, 0.1267], ["N", 0.0, 0.8333, 0.1267], ["N", 1.0, 0.3333, 0.1267], ["Ga", 0.1667, 0.6667, 0.1692], ["Ga", 0.3333, 1.0, 0.1692], ["Ga", 0.1667, 0.1667, 0.1692], ["Ga", 0.3333, 0.5, 0.1692], ["Ga", 0.5, 0.8333, 0.1692], ["Ga", 0.5, 0.3333, 0.1692], ["Ga", 0.6667, 0.6667, 0.1692], ["Ga", 0.8333, 1.0, 0.1692], ["Ga", 0.6667, 0.1667, 0.1692], ["Ga", 0.8333, 0.5, 0.1692], ["Ga", 0.0, 0.8333, 0.1692], ["Ga", 1.0, 0.3333, 0.1692], ["N", 0.0, 0.5, 0.1831], ["N", 0.1667, 0.8333, 0.1831], ["N", 0.0, 0.0, 0.1831], ["N", 0.1667, 0.3333, 0.1831], ["N", 0.3333, 0.6667, 0.1831], ["N", 0.3333, 0.1667, 0.1831], ["N", 0.5, 0.5, 0.1831], ["N", 0.6667, 0.8333, 0.1831], ["N", 0.5, 0.0, 0.1831], ["N", 0.6667, 0.3333, 0.1831], ["N", 0.8333, 0.6667, 0.1831], ["N", 0.8333, 0.1667, 0.1831], ["Ga", 0.0, 0.5, 0.2256], ["Ga", 0.1667, 0.8333, 0.2256], ["Ga", 0.0, 0.0, 0.2256], ["Ga", 0.1667, 0.3333, 0.2256], ["Ga", 0.3333, 0.6667, 0.2256], ["Ga", 0.3333, 0.1667, 0.2256], ["Ga", 0.5, 0.5, 0.2256], ["Ga", 0.6667, 0.8333, 0.2256], ["Ga", 0.5, 0.0, 0.2256], ["Ga", 0.6667, 0.3333, 0.2256], ["Ga", 0.8333, 0.6667, 0.2256], ["Ga", 0.8333, 0.1667, 0.2256], ["N", 0.1667, 0.6667, 0.2395], ["N", 0.3333, 1.0, 0.2395], ["N", 0.1667, 0.1667, 0.2395], ["N", 0.3333, 0.5, 0.2395], ["N", 0.5, 0.8333, 0.2395], ["N", 0.5, 0.3333, 0.2395], ["N", 0.6667, 0.6667, 0.2395], ["N", 0.8333, 1.0, 0.2395], ["N", 0.6667, 0.1667, 0.2395], ["N", 0.8333, 0.5, 0.2395], ["N", 0.0, 0.8333, 0.2395], ["N", 1.0, 0.3333, 0.2395], ["H", 0.3333, 1.0, 0.2617], ["H", 0.1667, 0.1667, 0.2617], ["H", 0.3333, 0.5, 0.2617], ["H", 0.5, 0.8333, 0.2617], ["H", 0.6667, 0.6667, 0.2617], ["H", 0.6667, 0.1667, 0.2617], ["H", 0.8333, 0.5, 0.2617], ["H", 0.0, 0.8333, 0.2617], ["H", 1.0, 0.3333, 0.2617], ["Sc", 0.2134, 0.1296, 0.9296], ["Sc", 0.2229, 0.5449, 0.8123], ["O", 0.6368, 0.2482, 0.9132], ["O", 0.1372, 0.4618, 0.6996], ["O", 0.96, 0.6485, 0.9103], ["O", 0.9716, 0.5152, 0.6501], ["O", 0.6739, 0.5841, 0.8415], ["O", 0.0735, 0.912, 0.8159], ["O", 0.1024, 0.9395, 0.9047], ["O", 0.1677, 0.5253, 0.8528], ["Ti", 0.3393, 0.946, 0.8876], ["Ti", 0.5096, 0.1666, 0.9423], ["O", 0.3678, 0.3223, 0.9161], ["O", 0.8889, 0.3243, 0.9156], ["O", 0.0302, 0.8872, 0.6925], ["O", 0.0862, 0.8612, 0.7553], ["O", 0.5184, 0.0512, 0.8031], ["O", 0.6912, 0.9841, 0.9129], ["O", 0.478, 0.4801, 0.6497], ["Ti", 0.2621, 0.69, 0.7195], ["O", 0.8526, 0.713, 0.6501], ["Sc", 0.1603, 0.1138, 0.6812], ["O", 0.9113, 0.2592, 0.8592], ["O", 0.6853, 0.2624, 0.8535], ["O", 0.0066, 0.46, 0.8025], ["O", 0.855, 0.1967, 0.6483], ["Ti", 0.864, 0.8635, 0.6727], ["O", 0.3395, 0.3334, 0.6947], ["O", 0.1608, 0.36, 0.9012], ["Ti", 0.9845, 0.8098, 0.9322], ["Ti", 0.0882, 0.6061, 0.8756], ["O", 0.8879, 0.473, 0.7491], ["O", 0.1381, 0.8052, 0.6468], ["O", 0.9876, 0.1185, 0.9156], ["O", 0.669, 0.8292, 0.9599], ["O", 0.3361, 0.823, 0.9167], ["Sc", 0.8069, 0.4409, 0.9332], ["O", 0.3962, 0.6842, 0.6974], ["O", 0.3758, 0.6673, 0.6459], ["Ti", 0.8505, 0.3481, 0.8344], ["O", 0.8259, 0.1824, 0.8048], ["O", 0.0117, 0.2895, 0.7525], ["O", 0.2016, 0.7093, 0.7998], ["O", 0.0096, 0.5111, 0.9598], ["Ti", 0.9924, 0.285, 0.6743], ["O", 0.6817, 0.5232, 0.9119], ["O", 0.3522, 0.1684, 0.9627], ["Ti", 0.748, 0.3803, 0.6844], ["O", 0.2997, 0.1496, 0.7716], ["O", 0.8732, 0.6137, 0.7912], ["O", 0.0837, 0.1075, 0.8578], ["Ti", 0.6529, 0.6355, 0.9372], ["O", 0.6601, 0.3267, 0.9636], ["O", 0.1542, 0.5783, 0.7506], ["O", 0.9998, 0.0607, 0.7801], ["O", 0.156, 0.3533, 0.6488], ["Ti", 0.5174, 0.8369, 0.667], ["Sc", 0.7253, 0.1664, 0.8883], ["Sc", 0.3168, 0.4996, 0.6745], ["O", 0.8666, 0.1408, 0.9599], ["O", 0.9082, 0.5201, 0.8568], ["Sc", 0.4351, 0.2465, 0.739], ["O", 0.9139, 0.7987, 0.8586], ["O", 0.1505, 0.5708, 0.9099], ["O", 0.3638, 0.0806, 0.9149], ["Ti", 0.001, 0.6766, 0.6685], ["O", 0.7801, 0.8618, 0.707], ["O", 0.3208, 0.8631, 0.7312], ["Ti", 0.4869, 0.4697, 0.8336], ["O", 0.5292, 0.7292, 0.7471], ["O", 0.7154, 0.7551, 0.7899], ["O", 0.3646, 0.4448, 0.8632], ["O", 0.157, 0.3246, 0.9592], ["O", 0.2762, 0.0792, 0.7126], ["O", 0.0121, 0.9738, 0.9581], ["Ti", 0.5613, 0.6295, 0.7737], ["Sc", 0.487, 0.1426, 0.8377], ["O", 0.7021, 0.037, 0.7557], ["Ti", 0.8295, 0.9814, 0.9341], ["Sc", 0.5048, 0.8277, 0.9333], ["Ti", 0.0048, 0.4146, 0.7304], ["O", 0.1176, 0.7069, 0.7016], ["O", 0.6452, 0.3473, 0.6491], ["Ti", 0.0426, 0.6135, 0.7814], ["O", 0.3258, 0.1727, 0.6496], ["O", 0.2957, 0.0429, 0.8569], ["Sc", 0.1135, 0.3012, 0.8588], ["O", 0.9933, 0.0089, 0.6488], ["O", 0.8665, 0.3179, 0.7004], ["Ti", 0.6613, 0.1446, 0.7808], ["O", 0.5157, 0.0154, 0.9591], ["O", 0.6069, 0.2478, 0.7544], ["O", 0.3299, 0.6848, 0.9616], ["O", 0.8316, 0.5535, 0.6933], ["Ti", 0.354, 0.4599, 0.9034], ["O", 0.4264, 0.5544, 0.8037], ["O", 0.8264, 0.6584, 0.9595], ["Ti", 0.6613, 0.8988, 0.7297], ["Ti", 0.4654, 0.3275, 0.669], ["Ti", 0.0988, 0.9588, 0.8585], ["Ti", 0.1312, 0.0082, 0.7813], ["Ti", 0.0183, 0.285, 0.9321], ["O", 0.4644, 0.308, 0.8256], ["Ti", 0.9914, 0.216, 0.789], ["O", 0.5812, 0.4752, 0.7607], ["O", 0.5706, 0.3169, 0.7011], ["O", 0.5098, 0.017, 0.8727], ["Ti", 0.1704, 0.8914, 0.7203], ["O", 0.8217, 0.8124, 0.9183], ["O", 0.5873, 0.9426, 0.7005], ["Sc", 0.8042, 0.6132, 0.8767], ["O", 0.1787, 0.7856, 0.8682], ["O", 0.4893, 0.959, 0.6478], ["O", 0.0207, 0.1656, 0.6941], ["O", 0.7253, 0.3366, 0.8007], ["Sc", 0.8526, 0.749, 0.8166], ["O", 0.1376, 0.323, 0.8131], ["O", 0.534, 0.5206, 0.9631], ["O", 0.1318, 0.8042, 0.9585], ["Ti", 0.1776, 0.6713, 0.9418], ["O", 0.4993, 0.6456, 0.916], ["O", 0.6799, 0.8429, 0.6505], ["Ti", 0.7303, 0.4386, 0.77]]}, "definitions": "The barrier for holes is the channel's valence edge less the insulator's, and that for electrons is the insulator's conduction edge less the channel's. By our own rule, the glass's valence edge passes over one filled level for every 20 anions, which in oxides usually puts it 0.2 to 0.7 eV under the highest, and with nitrogen can put it further. Its conduction edge passes over up to as many empty levels that are spread over fewer than ten atoms.", "run_times": ["r²SCAN and HSE06 on the channel's crystal (4 atoms): 11 s on 16 vCPUs (Intel Xeon).", "melt, quench and vibrations of the glass with PET-MAD, 6 runs (114 atoms): 959 to 2,454 s each on 4 vCPUs (AMD EPYC, Intel Xeon).", "r²SCAN relaxation of the glass in the DFT code, 6 runs (114 atoms): 148 to 847 s each on 16 vCPUs (AMD EPYC).", "levels of the glass in the DFT code, once with HSE06 and twice with dielectric-dependent PBE0, 6 runs (114 atoms): 301 to 576 s each on 16 vCPUs (AMD EPYC, Intel Xeon).", "melt and quench of the insulator on the channel with PET-MAD, 10 runs (291 atoms): 641 to 2,564 s each on 16 vCPUs (AMD EPYC, Intel Xeon).", "r²SCAN relaxation of the stack in the DFT code, 10 runs (381 atoms): 397 to 714 s each on 16 vCPUs (AMD EPYC, Intel Xeon)."]}